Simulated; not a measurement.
{"formula": "KNa3Zr2Se6", "space_group": "C2/m", "property": "spin–orbit splittings at the band edges", "method": {"name": "r²SCAN with spin–orbit coupling", "program": "dft", "known_error": "In our tests on 11 semiconductors with no atom heavier than tellurium, r²SCAN's split-off energies were typically 5% under the measured ones (in Carrier and Wei, arXiv:cond-mat/0403409), while its gaps are usually too narrow, and its spin splittings have had only one test against measurement (Sakano et al., arXiv:1205.3005)."}, "notes": ["The bands, and so the gap, were made self-consistent with spin–orbit coupling, with no atom moved.", "The crystal has an inversion, which with time reversal keeps every level twofold, so no band's spins are split.", "Coordinates of k are in the reciprocal axes of the conventional cell.", "The remaining notes are on the crystal's structure and ground state.", "The gap in r²SCAN+rVV10 is typically 20 to 30% too narrow, by our tests."], "structure": {"cell": {"a": 7.088, "b": 12.332, "c": 7.242, "beta": 109.92}, "sites": [["K", "2a", 0, 0, 0], ["Na", "2d", 0, 0.5, 0.5], ["Na", "4h", 0, 0.1515, 0.5], ["Zr", "4g", 0, 0.33, 0], ["Se", "4i", 0.2988, 0, 0.772], ["Se", "8j", 0.2321, 0.3111, 0.7696]], "relaxed_in": "r²SCAN+rVV10", "starting_structure": "a calculated one, made by putting other elements into a structure from the Materials Project or the Crystallography Open Database and relaxing it with the learned potential PET-OMat"}, "values": {"r²SCAN_gap_without_the_coupling_eV": 1.86, "r²SCAN_gap_with_the_coupling_eV": 1.76, "valence_top_at": "Γ", "conduction_bottom_at": "zone-boundary point k = (0, 1, 0)", "valence_split_off_energy_eV": 0.38, "valence_spin_splitting_meV": 0, "valence_spin_splitting_coefficient_α_eV_Å": 0, "conduction_spin_splitting_meV": 0, "conduction_spin_splitting_coefficient_α_eV_Å": 0}, "ground_state": {"method": "r²SCAN+rVV10", "program": "dft", "energy_above_hull_meV_per_atom": 26, "magnetic_order": "none"}, "notes_on_the_results": {"notes": ["Without the coupling, the valence edge at Γ has three levels within 134 meV. With it, the second pair of levels there lies 85 meV lower than the first, and the third 437 meV lower. That fits one threefold level which the crystal field has split, with a split-off energy of 383 meV, though the levels' orbitals weren't examined.", "Without the coupling, the conduction edge isn't a threefold level that lies clear of the other bands, so it gets no split-off energy."]}, "run_times": {"this_property": ["r²SCAN single point, 2 runs (12 atoms): 11 s (36 k-points) and 22 s (135 k-points) on 4 vCPUs (Intel Xeon).", "r²SCAN single point with band energies (12 atoms, 36 k-points, bands at 79 k-points): 13 s on 16 vCPUs (Intel Xeon).", "r²SCAN single point with band energies, 2 runs (12 atoms, 36 k-points): 11 s (bands at 8 k-points) and 20 s (bands at 45 k-points) on 4 vCPUs (Intel Xeon).", "r²SCAN+SOC single point with band energies (12 atoms, 36 k-points, with a search for the band edges over many further k-points): 18 s on 16 vCPUs (Intel Xeon).", "Together these used 13 vCPU-minutes."]}}